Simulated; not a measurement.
{"formula": "Sc4PdGa12", "space_group": "Im-3m", "property": "orbital make-up of the electronic states", "method": {"name": "r²SCAN, with Löwdin's projections of the states", "program": "our DFT code", "known_error": "In our tests on 61 crystals, our DFT code and VASP agreed within 0.05 eV on a centre and 1 point on a share nine times in ten, but another choice of orbitals often changes a share by 10 to 60% of itself, and typically moves a centre by 0.1 eV, or by 0.3 for an early metal's d and 0.7 for a metal's p."}, "notes": ["Our DFT code projects the states on free atoms' orbitals, made orthogonal by Löwdin's method, and our own script averages over energy, so counts and shares are approximate.", "A shell's centre is the mean energy of the middle 80% of its filled states, over all its element's atoms, and its marks are the means around their 10% and 90% points. Its count includes its share of the bonds, so a formally empty shell has one too.", "Energies are from the Fermi level, and states are counted down to −12 eV, or −17 for Sc 3d, Ga 4s and Ga 4p. A shell may have gaps between its marks, so its centre is a mean and needn't be a level. Weight in a distant band can pull a mark far out, and the centre too.", "Densities of states are of both spins, and are converged to about 5%, except beside narrow peaks and in dips. Those at the Fermi level are averaged over about 0.1 eV, so beside a steep edge they take in its tail.", "The rest of the states lies in shells that aren't named, such as most elements' outer s, or in no orbital, as between the atoms. Most metals' empty p shells aren't projected on, so their neighbours' counts and shares take in part of that weight.", "The d shell of Sc is wide enough to take in part of the neighbours' states, so its weight in the filled states and at the Fermi level can be too high."], "structure": {"cell": {"a": 8.329}, "sites": [["Sc", "8c", 0.25, 0.25, 0.25], ["Pd", "2a", 0, 0, 0], ["Ga", "12d", 0.25, 0, 0.5], ["Ga", "12e", 0.2963, 0, 0]], "relaxed_in": "r²SCAN", "starting_structure": "a calculated one from the Alexandria database"}, "values": {"filled_shells": {"Sc 3d": {"electrons_per_atom": 2.0, "centre_eV": -2.24, "lower_mark_eV": -6.3, "upper_mark_eV": -0.5}, "Pd 4d": {"electrons_per_atom": 9.2, "centre_eV": -4.36, "lower_mark_eV": -5.8, "upper_mark_eV": -2.7}, "Ga 4s": {"electrons_per_atom": 1.1, "centre_eV": -6.67, "lower_mark_eV": -10.5, "upper_mark_eV": -2.1}, "Ga 4p": {"electrons_per_atom": 2.2, "centre_eV": -3.9, "lower_mark_eV": -8.8, "upper_mark_eV": -1.0}}, "states_at_the_fermi_level_per_eV_per_atom": 0.21, "mean_states_per_eV_per_atom_in_ranges_from_the_fermi_level": {"−1.5 to 0 eV": 0.37, "−0.3 to 0 eV": 0.21, "0 to 0.3 eV": 0.29, "0 to 1.5 eV": 0.38}, "shares_at_the_fermi_level_percent": {"Ga 4p": 40, "Sc 3d": 39, "Ga 4s": 15, "Pd 4d": 2, "the rest": 4}, "states_at_the_fermi_level_per_eV_per_atom_of_its_element": {"Sc 3d": 0.35, "Pd 4d": 0.063, "Ga 4s": 0.044, "Ga 4p": 0.12}}, "ground_state": {"method": "r²SCAN", "program": "our DFT code", "energy_above_hull_meV_per_atom": 3, "magnetic_order": "none"}, "notes_on_the_results": {"notes": ["Within 1.5 eV of the Fermi level the density of states, per eV and atom and averaged over about 0.1 eV, is highest (0.74) at the upper end of that range. Within 1.5 eV of the Fermi level it is lowest (0.17) at −0.05 eV."]}, "run_times": {"this_property": ["Our DFT code, r²SCAN single point with density of states (17 atoms, 6×6×6 k-mesh, 11×11×11 k-mesh for the density of states): 18 s on 16 vCPUs (AMD EPYC)."]}}